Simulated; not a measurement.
{"material": "amorphous Ge₃₉Sb₂₃S₃₈", "nominal_atomic_percent": {"Ge": 39.0, "S": 38.0, "Sb": 23.0}, "how_its_cells_were_made": "A learned potential (a NEP) cooled 6 melts of about 100 atoms (starting temperature 1200 K) at 0.7 K/ps, under 0.3 GPa, and another, PET-MAD, annealed them. VASP, in r²SCAN+rVV10 without spin, then relaxed each glass's atoms and volume at 0 K. The melts were cooled under a load, which was chosen to bring six trial glasses near their measured densities. So fast a quench leaves more disorder than a real glass has, and the composition may really crystallise or unmix.", "cell": "Number 6 of 6. One cell's values scatter about the glass's.", "atoms_in_the_cell": {"Ge": 40, "S": 39, "Sb": 24}, "structure": {"method": "A learned potential's quench, last relaxed in r²SCAN+rVV10 by our DFT code.", "cubic_cell_side_angstrom": 13.774, "positions_angstrom": {"Ge": [[8.82, 7.55, 4.92], [11.3, 6.15, 7.61], [11.99, 3.97, 4.91], [12.63, 9.75, 1.29], [7.2, 0.4, 3.33], [12.35, 2.1, 12.6], [6.01, 4.47, 11.84], [1.17, 6.25, 9.22], [3.37, 8.88, 4.69], [0.29, 8.73, 7.28], [0.66, 1.45, 9.12], [6.88, 0.79, 10.97], [0.8, 2.28, 11.54], [8.48, 6.2, 1.02], [9.41, 7.25, 8.91], [5.05, 4.12, 1.77], [9.68, 11.07, 9.72], [0.93, 11.12, 4.99], [10.15, 12.29, 5.94], [4.65, 8.93, 10.2], [3.1, 7.8, 11.79], [0.03, 3.31, 1.87], [0.09, 11.33, 10.46], [12.04, 0.62, 9.47], [12.09, 0.45, 6.21], [3.86, 2.29, 6.99], [11.17, 4.23, 12.76], [1.44, 8.91, 1.11], [4.87, 1.97, 0.56], [4.66, 1.01, 9.89], [6.08, 8.24, 3.04], [7.23, 8.0, 7.97], [0.14, 4.0, 6.48], [3.17, 5.59, 0.79], [2.77, 8.52, 7.03], [7.15, 0.76, 7.38], [5.88, 3.33, 4.02], [6.93, 10.37, 6.99], [5.61, 4.13, 6.43], [11.89, 11.61, 2.82]], "S": [[0.28, 8.31, 9.48], [4.92, 0.21, 7.64], [10.27, 4.83, 6.1], [7.38, 2.94, 7.36], [1.16, 9.1, 4.04], [7.78, 13.28, 5.56], [4.39, 7.03, 4.07], [10.89, 1.61, 7.82], [2.88, 12.12, 5.43], [4.97, 1.11, 4.03], [1.49, 5.62, 5.6], [8.1, 13.67, 9.28], [7.92, 2.57, 3.47], [5.68, 7.1, 9.39], [2.55, 5.79, 10.95], [8.74, 5.96, 10.64], [1.35, 8.91, 12.56], [13.56, 10.9, 6.88], [0.13, 12.52, 12.53], [3.6, 2.85, 9.23], [7.35, 6.41, 6.4], [1.66, 6.76, 1.97], [4.44, 7.11, 13.46], [7.51, 6.32, 3.18], [12.33, 7.66, 6.28], [13.76, 12.61, 3.66], [10.83, 0.95, 11.37], [9.36, 10.57, 7.37], [7.29, 9.5, 4.81], [10.56, 10.68, 4.36], [11.46, 1.82, 4.44], [7.84, 2.74, 11.71], [3.68, 10.01, 8.46], [10.77, 8.41, 1.57], [1.54, 13.02, 9.18], [6.8, 4.6, 0.37], [10.68, 8.86, 9.95], [11.85, 12.12, 9.21], [4.32, 2.82, 12.33]], "Sb": [[11.92, 10.5, 12.64], [2.12, 3.11, 3.51], [9.82, 3.72, 10.48], [2.87, 11.31, 1.33], [8.62, 9.98, 1.4], [1.13, 4.33, 13.29], [12.23, 5.33, 2.57], [6.37, 10.69, 11.26], [7.67, 8.43, 12.93], [4.44, 11.16, 3.78], [12.87, 6.19, 12.4], [10.47, 13.66, 1.88], [1.34, 1.66, 6.07], [3.12, 0.72, 2.14], [3.14, 5.94, 7.44], [5.68, 11.22, 0.25], [1.98, 0.35, 12.89], [9.65, 12.04, 13.38], [13.02, 0.88, 1.03], [12.96, 4.51, 9.02], [10.5, 8.06, 12.45], [10.04, 3.94, 1.36], [6.81, 0.14, 13.77], [3.35, 12.68, 10.84]]}}, "density": {"method": "The volume that VASP's r²SCAN+rVV10 gave after the learned potential's quench.", "known_error": "It was about 4% under the measured density in 32 chalcogenide glasses and films.", "g_per_cm3": 4.5}, "thermal_conductivity": {"method": "Calculated by the harmonic theory of Allen and Feldman, in r²SCAN+rVV10 without spin, by our plane-wave PAW DFT code. That relaxed the cell's atoms again at its volume, to 0.003 eV/Å, and found its force constants by perturbation theory, at 300 eV and Γ. They were interpolated to 4×4×4 wavevectors. The long-ranged forces of the Born charges are left out in this cell, where the filled and empty levels at that k-point, which may be a defect's, lie within 0.5 eV, and the levels there are smeared by 0.05 eV. A mode's diffusivity sums its couplings to the others by the heat flux, and we gave that sum's delta function a Gaussian's standard deviation of 0.47 meV, which is four spacings of the lower half of the modes. The modes have Bose–Einstein statistics, and the structure is frozen at every temperature. Anharmonicity, the long free paths of sound waves, any electrons' heat and a film's interfaces are left out.", "known_error": "It usually reads low, and it failed its check on changes. For about 35 chalcogenide glasses and films at room temperature, it gave a median of about 0.75 of the measured value, and 0.6 to 1.15 for eight in ten. Most bulk selenides read about 0.7, as did Ge₂Sb₂Te₅, the best-measured film, while one laboratory's films and two Te-rich glasses mostly read high. It followed the changes among bulk Ge–Ga–Se glasses, but among like tellurides it did worse than assuming none. Other temperatures are unchecked, and many such glasses soften or crystallise below 600 K.", "at_300_k_w_per_m_k": 0.205, "along_x_y_and_z_at_300_k_w_per_m_k": [0.194, 0.186, 0.235], "by_temperature_w_per_m_k": {"100 K": 0.179, "150 K": 0.193, "200 K": 0.2, "250 K": 0.203, "300 K": 0.205, "400 K": 0.207, "500 K": 0.208, "600 K": 0.209}}, "run_times": ["r²SCAN+rVV10 relaxation, perturbation theory and Allen–Feldman sums in our DFT code (103 atoms): 597 s on 16 vCPUs (AMD EPYC)."]}